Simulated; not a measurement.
{"formula": "Pd6SbTe2", "space_group": "I4mm", "property": "orbital make-up of the electronic states", "method": {"name": "r²SCAN, with Löwdin's projections of the states", "program": "our DFT code", "known_error": "In our tests on 61 crystals, our DFT code and VASP agreed within 0.05 eV on a centre and 1 point on a share nine times in ten, but another choice of orbitals often changes a share by 10 to 60% of itself, and typically moves a centre by 0.1 eV, or by 0.3 for an early metal's d and 0.7 for a metal's p."}, "notes": ["Our DFT code projects the states on free atoms' orbitals, made orthogonal by Löwdin's method, and our own script averages over energy, so counts and shares are approximate.", "A shell's centre is the mean energy of the middle 80% of its filled states, over all its element's atoms, and its marks are the means around their 10% and 90% points. Its count includes its share of the bonds, so a formally empty shell has one too.", "Energies are from the Fermi level, and states are counted down to −12 eV, or −17 for Sb 5s, Sb 5p, Te 5s and Te 5p. A shell may have gaps between its marks, so its centre is a mean and needn't be a level. Weight in a distant band can pull a mark far out, and the centre too.", "Densities of states are of both spins, and are converged to about 5%, except beside narrow peaks and in dips. Those at the Fermi level are averaged over about 0.1 eV, so beside a steep edge they take in its tail.", "The rest of the states lies in shells that aren't named, such as most elements' outer s, or in no orbital, as between the atoms. Most metals' empty p shells aren't projected on, so their neighbours' counts and shares take in part of that weight.", "These states are calculated without spin–orbit coupling, which would split Sb 5p and Te 5p."], "structure": {"cell": {"a": 4.125, "c": 20.3}, "sites": [["Pd", "2a", 0, 0, 0], ["Pd", "2a", 0, 0, 0.3034], ["Pd", "4b", 0, 0.5, 0.0938], ["Pd", "4b", 0, 0.5, 0.4053], ["Sb", "2a", 0, 0, 0.4984], ["Te", "2a", 0, 0, 0.1748], ["Te", "2a", 0, 0, 0.8171]], "relaxed_in": "r²SCAN", "starting_structure": "a calculated one, made by putting other elements into a structure from the Materials Project or the Crystallography Open Database and relaxing it with the learned potential PET-OMat"}, "values": {"filled_shells": {"Pd 4d": {"electrons_per_atom": 9.3, "centre_eV": -3.09, "lower_mark_eV": -5.2, "upper_mark_eV": -1.4}, "Sb 5s": {"electrons_per_atom": 1.6, "centre_eV": -10.23, "lower_mark_eV": -11.4, "upper_mark_eV": -2.3}, "Sb 5p": {"electrons_per_atom": 3.2, "centre_eV": -4.8, "lower_mark_eV": -6.5, "upper_mark_eV": -1.0}, "Te 5s": {"electrons_per_atom": 1.8, "centre_eV": -12.18, "lower_mark_eV": -12.8, "upper_mark_eV": -6.2}, "Te 5p": {"electrons_per_atom": 4.1, "centre_eV": -4.04, "lower_mark_eV": -6.1, "upper_mark_eV": -0.8}}, "states_at_the_fermi_level_per_eV_per_atom": 0.45, "mean_states_per_eV_per_atom_in_ranges_from_the_fermi_level": {"−1.5 to 0 eV": 0.65, "−0.3 to 0 eV": 0.54, "0 to 0.3 eV": 0.54, "0 to 1.5 eV": 0.45}, "shares_at_the_fermi_level_percent": {"Pd 4d": 50, "Te 5p": 26, "Sb 5p": 13, "Sb 5s": 1, "Te 5s": 1, "the rest": 8}, "states_at_the_fermi_level_per_eV_per_atom_of_its_element": {"Pd 4d": 0.34, "Sb 5s": 0.051, "Sb 5p": 0.53, "Te 5s": 0.025, "Te 5p": 0.54}}, "ground_state": {"method": "r²SCAN", "program": "our DFT code", "energy_above_hull_meV_per_atom": 42, "magnetic_order": "none"}, "notes_on_the_results": {"notes": ["Within 1.5 eV of the Fermi level the density of states, per eV and atom and averaged over about 0.1 eV, is highest (1.04) at −1.15 eV. Within 1.5 eV of the Fermi level it is lowest (0.21) at +1.45 eV."]}, "run_times": {"this_property": ["Our DFT code, r²SCAN single point with density of states (9 atoms, 9×9×9 k-mesh, 16×16×16 k-mesh for the density of states): 51 s on 16 vCPUs (AMD EPYC)."]}}